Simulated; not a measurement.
{"formula": "MnAu3Te4", "space_group": "P-43m", "property": "band gap", "method": {"name": "HSE06, without phonons or spin–orbit coupling", "program": "dft", "known_error": "In our tests HSE06 left no gap in two magnets that are measured to have one of about 1 eV or more."}, "notes": ["The calculation keeps the crystal's symmetry, so it could miss a gap that needs orbitals or charges to order, or atoms to pair.", "The remaining notes are on the crystal's structure and ground state.", "r²SCAN+rVV10 can give a metal moments that are too large, or that the real one lacks, and can choose the wrong order."], "values": {"band_gap_eV": 0.0}, "structure": {"cell": {"a": 5.965}, "sites": [["Mn", "1a", 0, 0, 0], ["Au", "3d", 0.5, 0, 0], ["Te", "4e", 0.28, 0.28, 0.28]], "relaxed_in": "r²SCAN+rVV10", "starting_structure": "a calculated one from the Alexandria database"}, "ground_state": {"method": "r²SCAN+rVV10", "program": "dft", "energy_above_hull_meV_per_atom": 98, "band_gap_eV": 0.0, "band_gap_with_spin_orbit_eV": 0.0, "magnetic_order": "antiferromagnetic"}, "run_times": {"this_property": ["HSE06 single point with band energies, 2 runs (16 atoms, 4×4×4 k-mesh, bands at 3 k-points, spin-polarised): 3.2 to 3.9 min each on 32 vCPUs (Intel Xeon).", "PBEsol+U single point, 2 runs (16 atoms, 2×2×2 k-mesh, spin-polarised): 8 to 9 s each on 4 vCPUs (Intel Xeon).", "PBEsol+U search for the lowest filling of the orbitals (16 atoms, 2×2×2 k-mesh, spin-polarised, light settings): 8 s on 4 vCPUs (Intel Xeon).", "Together these used 3.8 vCPU-hours."]}}